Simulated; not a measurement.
{"formula": "NaAg3Br4", "space_group": "I-42m", "property": "electric field gradients and quadrupole couplings", "method": {"name": "r²SCAN+rVV10", "program": "dft", "known_error": "In our tests on 74 crystals, 83 quadrupole couplings of various elements lay typically 10% from the measured ones, and within 25% four times in five, though small ones can be far off."}, "notes": ["The gradients are for atoms at rest. Vzz is the tensor's principal value of largest size. A coupling is the size of eQVzz/h, for the isotope's tabulated quadrupole moment Q (Stone, IAEA, INDC(NDS)-0833, 2021). A site's number counts its element's sites in the structure's order.", "The remaining notes are on the crystal's structure and ground state.", "r²SCAN+rVV10 puts Cu's and Ag's filled d levels too high, so such a compound's gap is typically 1 to 2 eV too narrow, and can close."], "values": {"sites": {"Na": {"Vzz_1e21_V_per_m2": 0.033, "asymmetry": 0.0, "isotope": "23Na", "quadrupole_coupling_size_MHz": 0.084, "highest_NQR_line_MHz": 0.042}, "Ag1": {"Vzz_1e21_V_per_m2": -0.9, "asymmetry": 0.0}, "Ag2": {"Vzz_1e21_V_per_m2": 0.87, "asymmetry": 0.0}, "Br": {"Vzz_1e21_V_per_m2": -10.6, "asymmetry": 0.09, "Vzz_axis": "towards a neighbouring Na", "isotope": "79Br", "quadrupole_coupling_size_MHz": 78.8, "highest_NQR_line_MHz": 39.5}}}, "structure": {"cell": {"a": 6.29, "c": 12.408}, "sites": [["Na", "2a", 0, 0, 0], ["Ag", "2b", 0, 0, 0.5], ["Ag", "4d", 0, 0.5, 0.25], ["Br", "8i", 0.2427, 0.2427, 0.3714]], "relaxed_in": "r²SCAN+rVV10", "starting_structure": "a calculated one from the Alexandria database"}, "ground_state": {"method": "r²SCAN+rVV10", "program": "dft", "energy_above_hull_meV_per_atom": 94, "magnetic_order": "none"}, "notes_on_the_results": {"notes": ["Among the atoms of Br, Vzz lies along 4 different directions.", "By Löwdin's projections, Br's p orbital along the axis of Vzz holds 1.91 electrons, and the two across it 1.85 each on average. These counts move charge from anions to cations, so they compare only between sites with like neighbours, and to about 0.03 electron. In our tests an imbalance of under 0.2 electron followed the gradient poorly."]}, "run_times": {"this_property": ["r²SCAN+rVV10 single point with electric field gradients (8 atoms, 147 k-points): 20 s on 4 vCPUs (Intel Xeon).", "r²SCAN+rVV10 single point (8 atoms, 147 k-points): 29 s on 4 vCPUs (AMD EPYC).", "Together these used 3.3 vCPU-minutes."]}}